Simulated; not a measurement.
{"formula": "CaTi3O(PO4)3", "space_group": "P2_1/m", "property": "effective masses", "method": {"name": "r²SCAN+U without spin–orbit coupling or phonons, as the bare bands' conductivity masses, averaged over each edge's carriers at 300 K", "program": "The DFT code and BoltzTraP2 26.3.1"}, "notes": ["A carrier's mass is the harmonic mean over directions.", "The distance to the next band is the least at one k-point, among the states within 0.1 eV of the edge.", "A density-of-states mass is that of one band with both spins which would hold as many carriers.", "The moments are held in their order, which a real crystal may have lost at 300 K. Another order, even of nearly the same energy, can halve or double a heavy mass.", "Values are capped at 50 mₑ. A heavier mass is only rough, and the interpolation's noise can make it far too light.", "These masses can depend strongly on the U, and with the same U two codes differed by a quarter in one of our tests. Real carriers in such a crystal may hop as small polarons, which are left out.", "Coordinates of k are in the reciprocal axes of the conventional cell.", "The remaining notes are on the crystal's structure and ground state.", "r²SCAN+U can choose the wrong magnetic order, or give one to a crystal that really has none.", "A U can give moments to a compound with one d electron that really has none, as it does the metal SrVO₃, and VO₂, whose ions really pair."], "caution": "Some of these results are doubtful; see the notes after them.", "structure": {"cell": {"a": 7.537, "b": 6.477, "c": 10.317, "beta": 99.14}, "sites": [["Ca", "2e", 0.348, 0.25, 0.8082], ["Ti", "2a", 0, 0, 0], ["Ti", "2e", 0.3445, 0.25, 0.2066], ["Ti", "2e", 0.7888, 0.25, 0.4317], ["P", "2e", 0.2276, 0.25, 0.4985], ["P", "2e", 0.6746, 0.25, 0.1116], ["P", "2e", 0.7439, 0.25, 0.7612], ["O", "2e", 0.0349, 0.25, 0.4189], ["O", "2e", 0.1165, 0.25, 0.0932], ["O", "2e", 0.3604, 0.25, 0.4018], ["O", "2e", 0.4855, 0.25, 0.0326], ["O", "2e", 0.6323, 0.25, 0.2542], ["O", "2e", 0.7938, 0.25, 0.625], ["O", "2e", 0.9209, 0.25, 0.864], ["O", "4f", 0.2179, 0.5534, 0.9054], ["O", "4f", 0.2538, 0.0632, 0.5917], ["O", "4f", 0.3721, 0.5649, 0.2123]], "relaxed_in": "r²SCAN+U (U = 1.4 eV on Ti)", "starting_structure": "a calculated one from the Materials Project"}, "values": {"electron_mass_mₑ": 4.4, "electron_masses_by_direction_mₑ": {"along b": 1.5, "at 17° from the normal to the ab plane": "over 50", "at 17° from a": "over 50"}, "electron_density_of_states_mass_mₑ": 5.0, "effective_density_of_conduction_states_at_300_K_per_cm3": 2.8e+20, "conduction_bottom_at": "Γ", "distance_to_the_next_conduction_band_of_its_spin_eV": 0.28, "distance_to_the_conduction_bottom_of_the_other_spin_eV": 0.59, "hole_mass_mₑ": 13, "hole_masses_by_direction_mₑ": {"along b": 5.8, "at 10° from the normal to the bc plane": 27, "at 10° from c": "over 50"}, "hole_density_of_states_mass_mₑ": 5.4, "effective_density_of_valence_states_at_300_K_per_cm3": 3.1e+20, "valence_top_at": "zone-boundary point k = (0, 0, 0.5)", "distance_to_the_next_valence_band_of_its_spin_eV": 0.01, "distance_to_the_valence_top_of_the_other_spin_eV": 0.13}, "ground_state": {"method": "r²SCAN+U", "program": "dft", "energy_above_hull_meV_per_atom": 12, "magnetic_order": "ferrimagnetic", "kind_of_order_is_decided_in_this_method": false}, "notes_on_the_results": {"notes": ["Electrons, whose edge lies at Γ: 1.49 mₑ along b, 220 at 17° from the normal to the ab plane and 1500 at 17° from a, with a harmonic mean of 4.43. Their density-of-states mass, that of one band with both spins which would hold as many carriers as all their valleys do, is 5.00 mₑ. At the edge's own wavevector, the next band of its spin lies 0.36 eV higher. Among the states within 0.1 eV of the edge, that vertical distance falls to about 0.28 eV. The other spin's edge lies about 0.59 eV higher.", "Holes, whose edge lies at the zone-boundary point k = (0, 0, 0.5): 5.75 mₑ along b, 27.0 at 10° from the normal to the bc plane and 66 at 10° from c, with a harmonic mean of 13.3. Their density-of-states mass, that of one band with both spins which would hold as many carriers as all their valleys do, is 5.35 mₑ. At the edge's own wavevector, the next band of its spin lies 0.15 eV lower. Among the states within 0.1 eV of the edge, that vertical distance falls to about 0.01 eV. The other spin's edge lies about 0.13 eV lower.", "The gap of these bands, 1.23 eV, is well under HSE06's, 2.25, but HSE06 can overstate the gaps of such compounds, so either may be the nearer.", "The remaining notes are on the crystal's structure and ground state.", "The magnetic order is undecided, since the lowest states are too close to rank with confidence.", "The gap depends on the order: in r²SCAN+U and on the same k-points, another state, with opposed spins and no net moment, has a gap that is 0.05 eV narrower."], "on_the_method": {"known_error": "We have no test on magnets or on bands as narrow as its electrons' and holes', whose masses depend strongly on the functional and the U, and whose real carriers often hop as small polarons."}}, "run_times": {"this_property": ["r²SCAN+U single point with band energies, 5 runs (40 atoms, 80 k-points, spin-polarised): from 50 s (bands at 39 k-points) to 3.4 min (bands at 320 k-points) on 16 vCPUs (AMD EPYC), summing to 9.7 min.", "BoltzTraP2, band interpolation and Boltzmann transport (40 atoms, 7 bands, 499 irreducible k-points): 5 s on 4 vCPUs (AMD EPYC).", "Together these used 2.6 vCPU-hours."]}}